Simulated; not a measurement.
{"material": "amorphous Ta₅₈Ge₃₁Al₁₁ oxide", "nominal_atomic_percent": {"Al": 3.4, "Ge": 9.58, "O": 69.09, "Ta": 17.93}, "how_its_cells_were_made": "The learned potential PET-MAD-S 1.6 cooled 6 melts of about 100 atoms (starting temperature 3900 to 4300 K) at 87 to 94 K/ps, with its pressure corrected to DFT's, to 45% of their starting temperature, and then to 300 K in a few ps. VASP, in r²SCAN+rVV10 without spin, then relaxed each glass's atoms and volume at 0 K. Springs kept the hot anions from pairing. So fast a quench leaves more disorder than a real glass has, and the composition may really crystallise or unmix.", "cells": 6, "density": {"method": "The volume that VASP's r²SCAN+rVV10 gave after the learned potential's quench.", "known_error": "It was 4% from the measured density (root mean square) in 45 oxide glasses and dense films.", "g_per_cm3": 6.21}, "thermal_conductivity": {"method": "Calculated by the harmonic theory of Allen and Feldman, in r²SCAN+rVV10 without spin, by our plane-wave PAW DFT code. That relaxed each cell's atoms again at its volume, to 0.003 eV/Å, and found its force constants by perturbation theory, at 500 eV and Γ. They were interpolated to 4×4×4 wavevectors, with the long-ranged forces of the Born charges. A mode's diffusivity sums its couplings to the others by the heat flux, and we gave that sum's delta function a Gaussian's standard deviation of 1.1 to 1.2 meV, which is four spacings of the lower half of the modes. The modes have Bose–Einstein statistics, and the structure is frozen at every temperature. Anharmonicity, the long free paths of sound waves, any electrons' heat and a film's interfaces are left out.", "known_error": "It usually reads low, and it failed its check on films. For about 55 bulk oxide glasses at room temperature, it gave a median 0.8 of the measured value, and 0.65 to 1.1 for eight in ten. About a quarter of those were measured as diffusivities, which we multiplied by our own heat capacities. For 19 oxide and nitride films the median was 0.8 too, but that range was 0.5 to 1.6, and it predicted the changes between one laboratory's films no better than assuming none. In–Zn and In–Ga–Zn oxides read 0.45 to 0.75, and no oxide of Hf or Zr could be checked. Other temperatures are nearly unchecked, and the cold values can be much lower still, as Si₃N₄'s was at 100 K.", "numerical_tests": "In tests on three to fourteen oxide cells each, other k-points, a higher cutoff or HSE06 moved the value at 300 K by under 2%. Twice the atoms moved Al₂O₃'s by 2%, and SiO₂'s by −1 ± 8%. VASP's force constants, with our own sum, agreed within 3% in two cells.", "cautions": ["Some of these results are doubtful; see the notes after them."], "at_300_k_w_per_m_k": 0.638, "its_standard_error_over_the_cells": 0.02, "by_cell_at_300_k_w_per_m_k": {"1": 0.646, "2": 0.658, "3": 0.597, "4": 0.666, "5": 0.576, "6": 0.684}, "thermal_diffusivity_at_300_k_mm2_per_s": 0.295, "by_temperature_w_per_m_k": {"100 K": 0.341, "150 K": 0.454, "200 K": 0.534, "250 K": 0.593, "300 K": 0.638, "400 K": 0.698, "500 K": 0.733, "600 K": 0.756}, "notes_on_the_results": {"cautions": ["In cell 2, some interpolated modes away from Γ are imaginary, and are left out."]}}, "minimum_thermal_conductivity": {"method": "Cahill and Pohl's formula, for comparison, with the speeds of sound from Voigt's averages of VASP's r²SCAN+rVV10 elastic constants. For those a learned potential proposed how the ions follow a strain.", "known_error": "For about 75 oxides and nitrides, the value at 300 K was a median 1.0 times the measured one, and 0.7 to 1.6 for eight in ten. Such cells' Young's moduli average about a fifth under the measured ones, so the speeds are probably a tenth low.", "longitudinal_and_transverse_speeds_km_per_s": [4.19, 2.37], "at_300_k_w_per_m_k": 0.8, "at_high_temperature_w_per_m_k": 0.87}, "thermodynamics": {"method": "Our harmonic sums over the same r²SCAN+rVV10 modes of our DFT code, at constant volume.", "known_error": "They weren't checked against measurements. They leave out anharmonicity, expansion, the glass transition and the configurational entropy.", "heat_capacity_j_per_g_k": {"100 K": 0.147, "150 K": 0.217, "200 K": 0.272, "250 K": 0.315, "300 K": 0.348, "400 K": 0.394, "500 K": 0.421, "600 K": 0.438}, "vibrational_entropy_at_300_k_j_per_k_and_mole_of_atoms": 19.2, "zero_point_energy_mev_per_atom": 76.1}, "vibrations": {"method": "Our sums over the same harmonic r²SCAN+rVV10 modes and Allen–Feldman diffusivities of our DFT code, with the cells pooled. A participation ratio is 1 where all atoms share a mode's energy equally.", "known_error": "They weren't checked against measurements. In four cells of various glasses, VASP's wavenumbers agreed within about 5 cm⁻¹ (root mean square). So small a cell describes the lowest band poorly, and overstates a localised mode's participation ratio.", "columns": ["per cent of the modes", "their mean diffusivity in mm²/s", "per cent of the conductivity at 300 K", "their mean participation ratio at Γ", "per cent of the infrared intensity at Γ, by the Born charges of every cell"], "by_wavenumber_per_cm": {"0 to 100": [9.9, 0.53, 24.5, 0.25, 0.5], "100 to 200": [16.6, 0.333, 25.0, 0.36, 3.5], "200 to 300": [16.4, 0.289, 20.0, 0.41, 10.9], "300 to 400": [13.3, 0.248, 12.5, 0.36, 10.8], "400 to 500": [11.1, 0.165, 6.1, 0.25, 9.4], "500 to 600": [8.2, 0.144, 3.3, 0.17, 13.9], "600 to 700": [6.2, 0.206, 2.8, 0.14, 19.0], "700 to 800": [6.7, 0.237, 2.8, 0.19, 18.5], "800 to 900": [5.4, 0.256, 1.9, 0.18, 8.5], "900 to 1000": [4.9, 0.187, 1.0, 0.14, 3.8], "1000 to 1100": [1.3, 0.057, 0.1, 0.05, 1.1]}}, "dielectric_response": {"method": "Perturbation theory in r²SCAN+rVV10 by our DFT code, on a shifted 2×2×2 mesh, with the ions' part from the harmonic modes at Γ. One soft mode can dominate that part in a cell, so these are medians over every cell.", "known_error": "These weren't themselves checked against measurements. In 356 oxide cells both constants were a median 2% above those of a method in VASP, whose static constant erred by about 25% against measured oxides. That one was 1.6 to 1.8 times too high for five of nine films with much La or Zr, and only 0.4 to 0.6 of the four highest measured constants, those of Nb₂O₅, SrTa₂O₆, LaLuO₃ and a bismuth borate.", "electronic_dielectric_constant": 3.75, "static_dielectric_constant": 14.1, "mean_born_charges_e": {"Al": 3.23, "Ge": 3.76, "O": -2.21, "Ta": 5.9}}, "run_times": ["r²SCAN+rVV10 relaxation, perturbation theory with a field and Allen–Feldman sums in our DFT code, 6 runs (97 to 104 atoms): 540 to 748 s each on 16 vCPUs (AMD EPYC)."]}